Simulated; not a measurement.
{"material": "amorphous Ti₀.₈Tb₀.₂O₁.₃₈N₀.₃₅ on 4H-SiC", "family": "amorphous insulators on GaN and silicon carbide", "design": {"channel": "4H-SiC", "host": "Ti", "guest": "Tb", "share": 0.2, "nitrogen": 0.2}, "what": "one cell of amorphous Ti₀.₈Tb₀.₂O₁.₃₈N₀.₃₅", "formula": "Tb8Ti32N14O55", "method": "Quenched from the melt with the learned potential PET-MAD, which also gave the vibrations, and relaxed with its cell in r²SCAN (our DFT code). The gap with vibrations is from one snapshot, so its difference from the gap at rest is noisy. A gap is at Γ. It passes over one filled level for every 20 anions, and up to as many empty ones that are spread over fewer than ten atoms. The optical permittivity is from r²SCAN in VASP.", "check_against_measurements": {"summary": "Barriers for holes were compared with 18 photoemission values from three groups, mostly of simple oxides on GaN. A change of insulator within one group's values was 0.63 eV off, against 1.03 eV for predicting no change, but among the metal oxides alone it was hardly better than predicting no change. Barriers for electrons failed the same check (1.6 eV off, no better than no change), and oxynitrides, the interface's own dipole and the other properties are unchecked.", "properties": {"barrier for holes": {"bar": "missed, with an error in a change of 0.63 eV, where 0.5 was allowed and predicting no change gives 1.03", "least_change_taken_as_resolved": "0.65 eV"}}, "failed": {"barrier for electrons": "an error in a change of 1.63 eV, against a bar of 0.50 and 1.60 for predicting no change"}}, "known_limit": "Against 12 measured cases on GaN and SiC, ten of this method's conduction edges were within about 0.8 eV, as often high as low. MgO's was about 3 eV too low, and that of an oxide of Al and Ti 1.5 eV too high. So a change in the barrier for electrons between insulators was no better than predicting none. Where our DFT code holds a lanthanide's 4f shell in the core, it uses pslibrary's PAW files with an added f projector. That projector was set by agreement with VASP, so a repeat in VASP isn't wholly independent.", "caveats": ["The learned potential treated Tb as Y. DFT has Tb with its 4f shell in the core, so the edges leave out any 4f levels.", "By our own rule, a cell is partly crystallised if its cations' strongest Bragg peak is over half a perfect crystal's. Glassy ones have 0.15 to 0.4 of it, and some lie between.", "The hybrid's gaps of these glasses can miss those of real films by about 2 eV either way. Silica's is 9.9 eV against a measured 8.9 (Afanas'ev and Stesmans, 2000), and MgO's barriers on GaN are 2.3 eV for holes and 0.1 for electrons, against a measured 1.2 and 2.8 (Supardan and colleagues, 2019)."], "quench_ps": 14.1, "partly_crystallised": false, "gap_ev": {"r2scan": 2.77, "hse06": 3.755, "dielectric_dependent_pbe0": 3.917, "dielectric_dependent_pbe0_with_vibrations": 3.73}, "cations": {"Tb": {"anions_around": 7.25, "median_bond_angstrom": 2.357}, "Ti": {"anions_around": 5.406, "median_bond_angstrom": 1.962}}, "largest_force_left_ev_angstrom": 0.022, "structure_from_learned_potential": {"lattice_angstrom": [[11.014, 0.0, 0.0], [0.0, 11.014, 0.0], [0.0, 0.0, 11.014]], "sites_fractional": [["Tb", 0.8114, 0.894, 0.8925], ["N", 0.604, 0.5286, 0.935], ["N", 0.0774, 0.9594, 0.5931], ["Ti", 0.469, 0.0565, 0.3609], ["O", 0.6097, 0.1262, 0.9705], ["N", 0.1126, 0.0906, 0.2179], ["O", 0.7721, 0.2941, 0.936], ["O", 0.7507, 0.58, 0.6026], ["O", 0.8015, 0.945, 0.5689], ["O", 0.4634, 0.3634, 0.9993], ["Ti", 0.2497, 0.5717, 0.2764], ["O", 0.3792, 0.715, 0.9784], ["O", 0.918, 0.7548, 0.0016], ["N", 0.2954, 0.0101, 0.4341], ["O", 0.2032, 0.3048, 0.7682], ["Tb", 0.0382, 0.0971, 0.7552], ["Ti", 0.5973, 0.5521, 0.5323], ["O", 0.8682, 0.988, 0.0745], ["Tb", 0.7467, 0.9734, 0.2558], ["Ti", 0.3649, 0.2957, 0.124], ["O", 0.0014, 0.9157, 0.8141], ["Tb", 0.039, 0.8734, 0.1118], ["Ti", 0.8548, 0.156, 0.0052], ["Ti", 0.9561, 0.6216, 0.9112], ["Ti", 0.7674, 0.4529, 0.9716], ["O", 0.2574, 0.7901, 0.5075], ["O", 0.3597, 0.1387, 0.0605], ["O", 0.4887, 0.4314, 0.5038], ["Ti", 0.3278, 0.2425, 0.6833], ["Ti", 0.5342, 0.4945, 0.0934], ["O", 0.2783, 0.4276, 0.3439], ["O", 0.7224, 0.3177, 0.3671], ["O", 0.844, 0.0938, 0.8451], ["Ti", 0.4139, 0.3256, 0.4091], ["Ti", 0.205, 0.1381, 0.3594], ["O", 0.4968, 0.3595, 0.2404], ["Ti", 0.6543, 0.274, 0.2324], ["O", 0.4987, 0.1938, 0.4564], ["N", 0.2093, 0.3177, 0.0875], ["N", 0.9845, 0.3624, 0.2362], ["Ti", 0.0031, 0.7869, 0.6989], ["Tb", 0.6679, 0.2048, 0.7842], ["O", 0.1438, 0.5532, 0.1452], ["O", 0.4094, 0.9286, 0.2483], ["Tb", 0.1191, 0.4181, 0.4815], ["Ti", 0.9685, 0.1988, 0.253], ["Ti", 0.6299, 0.9177, 0.5975], ["Ti", 0.5092, 0.0445, 0.0569], ["O", 0.6524, 0.7604, 0.904], ["Ti", 0.6831, 0.6401, 0.7722], ["N", 0.5342, 0.5648, 0.7084], ["O", 0.4448, 0.8822, 0.6284], ["Ti", 0.8389, 0.2652, 0.4988], ["Ti", 0.9313, 0.0035, 0.4968], ["Ti", 0.2453, 0.9444, 0.5882], ["O", 0.2795, 0.274, 0.5212], ["Ti", 0.4414, 0.9805, 0.7621], ["O", 0.589, 0.9751, 0.4333], ["O", 0.1051, 0.5045, 0.9288], ["O", 0.3608, 0.527, 0.1238], ["O", 0.56, 0.6619, 0.1428], ["O", 0.9178, 0.6777, 0.2826], ["N", 0.0103, 0.213, 0.021], ["O", 0.32, 0.5275, 0.8524], ["O", 0.3715, 0.6921, 0.3052], ["N", 0.7601, 0.3214, 0.6366], ["O", 0.2687, 0.834, 0.766], ["N", 0.3037, 0.0783, 0.7091], ["O", 0.2402, 0.5234, 0.623], ["O", 0.1642, 0.7427, 0.0057], ["O", 0.1531, 0.8129, 0.2709], ["Ti", 0.2498, 0.5923, 0.0071], ["N", 0.5982, 0.0279, 0.7223], ["O", 0.1736, 0.9841, 0.9898], ["Ti", 0.4753, 0.459, 0.8349], ["Ti", 0.5366, 0.7845, 0.0141], ["O", 0.5752, 0.1143, 0.225], ["O", 0.6534, 0.5608, 0.3622], ["O", 0.6553, 0.7796, 0.6766], ["O", 0.5107, 0.6857, 0.4905], ["O", 0.34, 0.1998, 0.2864], ["O", 0.024, 0.4259, 0.6769], ["O", 0.8621, 0.7386, 0.7723], ["O", 0.9435, 0.9087, 0.3484], ["O", 0.0689, 0.2231, 0.4058], ["O", 0.617, 0.9086, 0.0955], ["O", 0.7974, 0.1931, 0.1688], ["Ti", 0.8535, 0.4592, 0.6578], ["Ti", 0.0178, 0.7456, 0.3831], ["O", 0.6785, 0.7996, 0.3124], ["N", 0.4374, 0.9298, 0.9374], ["O", 0.6898, 0.4227, 0.1409], ["N", 0.8243, 0.5246, 0.8226], ["Ti", 0.5646, 0.6948, 0.3176], ["O", 0.9743, 0.7325, 0.5409], ["Ti", 0.1682, 0.1454, 0.0665], ["Ti", 0.05, 0.4041, 0.085], ["Ti", 0.1584, 0.4797, 0.7588], ["Tb", 0.3658, 0.685, 0.6438], ["N", 0.9044, 0.511, 0.0498], ["O", 0.1265, 0.5986, 0.3873], ["O", 0.9088, 0.4182, 0.4777], ["O", 0.4753, 0.3046, 0.7547], ["Tb", 0.8356, 0.5021, 0.2753], ["O", 0.9337, 0.156, 0.5955], ["O", 0.0784, 0.655, 0.7704], ["Ti", 0.2742, 0.8537, 0.9283], ["Ti", 0.2974, 0.8444, 0.3425], ["O", 0.8556, 0.1213, 0.3794]]}, "structure_after_r2scan": {"lattice_angstrom": [[10.788, 0.132, 0.051], [0.132, 11.346, 0.287], [0.051, 0.287, 10.975]], "sites_fractional": [["Tb", 0.7919, 0.891, 0.8918], ["N", 0.6053, 0.5194, 0.93], ["N", 0.07, 0.9529, 0.589], ["Ti", 0.4587, 0.0648, 0.3498], ["O", 0.6266, 0.1057, 0.9597], ["N", 0.1123, 0.1089, 0.2425], ["O", 0.7713, 0.2866, 0.9211], ["O", 0.7505, 0.5867, 0.6008], ["O", 0.7921, 0.9255, 0.5699], ["O", 0.4592, 0.3643, 0.0022], ["Ti", 0.2594, 0.5854, 0.2755], ["O", 0.375, 0.7234, 0.9826], ["O", 0.8976, 0.7413, 0.9958], ["N", 0.2916, 0.0244, 0.4362], ["O", 0.2361, 0.3351, 0.7755], ["Tb", 0.0367, 0.0742, 0.7526], ["Ti", 0.603, 0.5376, 0.5347], ["O", 0.8523, 0.974, 0.0748], ["Tb", 0.7349, 0.9634, 0.258], ["Ti", 0.3638, 0.282, 0.1207], ["O", 0.9897, 0.9008, 0.8155], ["Tb", 0.0154, 0.848, 0.1082], ["Ti", 0.8365, 0.1419, 0.0057], ["Ti", 0.9488, 0.6147, 0.9104], ["Ti", 0.7696, 0.4377, 0.9657], ["O", 0.2643, 0.8007, 0.5034], ["O", 0.3573, 0.133, 0.0633], ["O", 0.5209, 0.4026, 0.5105], ["Ti", 0.3412, 0.2464, 0.6938], ["Ti", 0.5375, 0.4892, 0.0945], ["O", 0.3038, 0.4527, 0.3586], ["O", 0.7565, 0.3221, 0.3624], ["O", 0.8482, 0.0852, 0.8468], ["Ti", 0.4277, 0.3318, 0.4079], ["Ti", 0.1936, 0.1599, 0.3806], ["O", 0.4955, 0.3628, 0.2341], ["Ti", 0.6488, 0.2664, 0.2564], ["O", 0.5473, 0.2074, 0.3997], ["N", 0.205, 0.3077, 0.0804], ["N", 0.9912, 0.3531, 0.2413], ["Ti", 0.9844, 0.7847, 0.694], ["Tb", 0.6896, 0.1955, 0.7587], ["O", 0.1427, 0.5523, 0.1525], ["O", 0.4033, 0.9472, 0.2453], ["Tb", 0.1374, 0.4393, 0.4947], ["Ti", 0.9529, 0.1993, 0.2296], ["Ti", 0.6189, 0.9126, 0.5959], ["Ti", 0.5133, 0.0389, 0.0512], ["O", 0.6388, 0.7517, 0.9018], ["Ti", 0.6787, 0.6324, 0.7729], ["N", 0.5389, 0.546, 0.7053], ["O", 0.4301, 0.8996, 0.6217], ["Ti", 0.8802, 0.2723, 0.4879], ["Ti", 0.9205, 0.9994, 0.4986], ["Ti", 0.2462, 0.944, 0.5841], ["O", 0.3073, 0.28, 0.5279], ["Ti", 0.4322, 0.9838, 0.7633], ["O", 0.5768, 0.9798, 0.4318], ["O", 0.1124, 0.5118, 0.9335], ["O", 0.3623, 0.5362, 0.1242], ["O", 0.5688, 0.6507, 0.1396], ["O", 0.9235, 0.6868, 0.2656], ["N", 0.9946, 0.1879, 0.0438], ["O", 0.3301, 0.5449, 0.8551], ["O", 0.3704, 0.7126, 0.2895], ["N", 0.7862, 0.3319, 0.6243], ["O", 0.268, 0.8487, 0.7713], ["N", 0.2941, 0.0873, 0.7154], ["O", 0.2509, 0.5478, 0.6267], ["O", 0.1556, 0.7413, 0.0049], ["O", 0.1445, 0.8294, 0.2728], ["Ti", 0.2522, 0.5997, 0.0046], ["N", 0.5967, 0.0208, 0.7184], ["O", 0.1615, 0.9795, 0.0042], ["Ti", 0.4772, 0.4477, 0.8362], ["Ti", 0.5324, 0.7811, 0.0188], ["O", 0.568, 0.1098, 0.208], ["O", 0.6594, 0.5549, 0.361], ["O", 0.6074, 0.7667, 0.6736], ["O", 0.4971, 0.6596, 0.4835], ["O", 0.3338, 0.215, 0.2977], ["O", 0.0393, 0.4355, 0.6817], ["O", 0.8375, 0.7435, 0.7625], ["O", 0.9243, 0.9047, 0.3504], ["O", 0.0726, 0.2462, 0.4634], ["O", 0.6127, 0.8989, 0.0974], ["O", 0.781, 0.1825, 0.1677], ["Ti", 0.8666, 0.467, 0.6437], ["Ti", 0.0104, 0.7506, 0.3794], ["O", 0.6624, 0.7952, 0.3228], ["N", 0.4306, 0.9336, 0.9396], ["O", 0.6922, 0.4129, 0.1407], ["N", 0.8276, 0.5253, 0.8205], ["Ti", 0.5605, 0.6839, 0.3162], ["O", 0.9714, 0.7256, 0.5384], ["Ti", 0.1614, 0.1345, 0.0793], ["Ti", 0.0641, 0.4174, 0.0975], ["Ti", 0.1701, 0.4959, 0.763], ["Tb", 0.3893, 0.6974, 0.6524], ["N", 0.9051, 0.4995, 0.0477], ["O", 0.1333, 0.6122, 0.3831], ["O", 0.9273, 0.4429, 0.4724], ["O", 0.4933, 0.2942, 0.7603], ["Tb", 0.84, 0.5031, 0.2684], ["O", 0.9051, 0.1345, 0.6043], ["O", 0.0683, 0.6597, 0.7711], ["Ti", 0.2668, 0.8595, 0.9341], ["Ti", 0.2923, 0.8573, 0.3389], ["O", 0.8745, 0.1257, 0.3793]]}, "run_times": ["r²SCAN and HSE06 on the channel's crystal in our DFT code (8 atoms): 8 s on 16 vCPUs (Intel Xeon).", "melt, quench and vibrations of the glass with PET-MAD, 6 runs (109 atoms): 2,028 to 2,793 s each on 4 vCPUs (AMD EPYC).", "r²SCAN relaxation of the glass in our DFT code, 6 runs (109 atoms): 340 to 1,293 s each on 16 vCPUs (Intel Xeon).", "levels of the glass in our DFT code, once with HSE06 and twice with dielectric-dependent PBE0, 6 runs (109 atoms): 410 to 664 s each on 16 vCPUs (Intel Xeon).", "melt and quench of the insulator on the channel with PET-MAD, 10 runs (277 atoms): 1,027 to 2,147 s each on 16 vCPUs (AMD EPYC).", "r²SCAN relaxation of the stack in our DFT code, 10 runs (373 atoms): 274 to 727 s each on 16 vCPUs (Intel Xeon)."]}